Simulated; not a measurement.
{"formula": "Ba2FeAs2O6", "space_group": "C2/m", "property": "Bader charges", "method": {"name": "r²SCAN+U (U = 2.5 eV on Fe), with Bader's analysis of the density", "program": "our DFT code", "known_error": "In our tests on over 100 crystals, our DFT code's and VASP's mean charges of an element differed by 0.01 e in the median, and by about 0.3 e at most, in perchlorates, where our DFT code's match a calculation with all the electrons."}, "notes": ["A Bader charge is not an oxidation state: in a salt it's usually smaller, and in an alloy it also counts how the atoms share the space.", "Our own script averages the atoms' charges, and gives any maximum of the density on a bond between two like atoms of a non-metal or metalloid to those atoms.", "The remaining notes are on the crystal's structure and ground state.", "In our tests on oxides, the gap in r²SCAN with a U missed measured ones by 0.5 eV on average, and was about as often too wide as too narrow.", "r²SCAN+U can choose the wrong magnetic order, or give one to a crystal that really has none."], "caution": "The crystal's structure or ground state is in some doubt; see the notes after the results.", "structure": {"cell": {"a": 9.81, "b": 5.851, "c": 6.961, "beta": 92.38}, "sites": [["Ba", "4i", 0.3293, 0, 0.8286], ["Fe", "2a", 0, 0, 0], ["As", "4i", 0.3354, 0, 0.299], ["O", "4i", 0.1759, 0, 0.1693], ["O", "8j", 0.0888, 0.2728, 0.823]], "relaxed_in": "r²SCAN+U (U = 2.5 eV on Fe)", "starting_structure": "a calculated one from the Alexandria database"}, "values": {"mean_charges_e": {"Ba": 1.59, "Fe": 1.54, "As": 1.64, "O": -1.33}, "mean_basin_volumes_Å3": {"Ba": 24.4, "Fe": 9.6, "As": 20.9, "O": 15.2}}, "ground_state": {"method": "r²SCAN+U", "program": "our DFT code", "energy_above_hull_meV_per_atom": 111, "magnetic_order": "ferromagnetic", "kind_of_order_is_decided_in_this_method": false}, "notes_on_the_results": {"notes": ["The basins leave out 4% of the cell, where the density is under 0.001 electrons per bohr³.", "The remaining notes are on the crystal's structure and ground state.", "The magnetic order is undecided, since the lowest states are too close to rank with confidence."]}, "run_times": {"this_property": ["Our DFT code, r²SCAN+U single point with Bader charges (11 atoms, 192 k-points, spin-polarised): 19 s on 16 vCPUs (AMD EPYC)."]}}